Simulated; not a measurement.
{"formula": "Sr2Rh4ZnSb3", "space_group": "P-4m2", "property": "orbital make-up of the electronic states", "method": {"name": "r²SCAN, with Löwdin's projections of the states", "program": "our DFT code", "known_error": "In our tests on 61 crystals, our DFT code and VASP agreed within 0.05 eV on a centre and 1 point on a share nine times in ten, but another choice of orbitals often changes a share by 10 to 60% of itself, and typically moves a centre by 0.1 eV, or by 0.3 for an early metal's d and 0.7 for a metal's p."}, "notes": ["Our DFT code projects the states on free atoms' orbitals, made orthogonal by Löwdin's method, and our own script averages over energy, so counts and shares are approximate.", "A shell's centre is the mean energy of the middle 80% of its filled states, over all its element's atoms, and its marks are the means around their 10% and 90% points. Its count includes its share of the bonds, so a formally empty shell has one too.", "In our tests against measurement (in arXiv:1505.05245 and arXiv:2007.11150), r²SCAN put the d states of Zn and Cd 1.6 to 3.2 eV too high.", "Energies are from the Fermi level, and states are counted down to −12 eV, or −17 for Zn 3d, Sb 5s and Sb 5p. A shell may have gaps between its marks, so its centre is a mean and needn't be a level. Weight in a distant band can pull a mark far out, and the centre too.", "Densities of states are of both spins, and are converged to about 5%, except beside narrow peaks and in dips. Those at the Fermi level are averaged over about 0.1 eV, so beside a steep edge they take in its tail.", "The rest of the states lies in shells that aren't named, such as most elements' outer s, or in no orbital, as between the atoms. Most metals' empty p shells aren't projected on, so their neighbours' counts and shares take in part of that weight.", "The empty d shell of Sr is projected on for the shares, and not for the counts.", "The d shell of Sr is wide enough to take in part of the neighbours' states, so its weight at the Fermi level can be too high.", "These states are calculated without spin–orbit coupling, which would split Sb 5p."], "structure": {"cell": {"a": 4.446, "c": 10.702}, "sites": [["Sr", "2g", 0, 0.5, 0.2559], ["Rh", "1a", 0, 0, 0], ["Rh", "1b", 0.5, 0.5, 0], ["Rh", "2g", 0, 0.5, 0.6237], ["Zn", "1c", 0.5, 0.5, 0.5], ["Sb", "1d", 0, 0, 0.5], ["Sb", "2g", 0, 0.5, 0.8663]], "relaxed_in": "r²SCAN", "starting_structure": "a calculated one from the Alexandria database"}, "values": {"filled_shells": {"Rh 4d": {"electrons_per_atom": 8.6, "centre_eV": -2.48, "lower_mark_eV": -4.4, "upper_mark_eV": -1.1}, "Zn 3d": {"electrons_per_atom": 10.0, "centre_eV": -7.27, "lower_mark_eV": -7.3, "upper_mark_eV": -7.1}, "Sb 5s": {"electrons_per_atom": 1.6, "centre_eV": -10.19, "lower_mark_eV": -10.8, "upper_mark_eV": -6.0}, "Sb 5p": {"electrons_per_atom": 3.6, "centre_eV": -3.71, "lower_mark_eV": -5.3, "upper_mark_eV": -0.7}}, "states_at_the_fermi_level_per_eV_per_atom": 0.66, "mean_states_per_eV_per_atom_in_ranges_from_the_fermi_level": {"−1.5 to 0 eV": 0.56, "−0.3 to 0 eV": 0.59, "0 to 0.3 eV": 0.66, "0 to 1.5 eV": 0.48}, "shares_at_the_fermi_level_percent": {"Rh 4d": 46, "Sb 5p": 27, "Sr 4d": 16, "Sb 5s": 2, "the rest": 10}, "states_at_the_fermi_level_per_eV_per_atom_of_its_element": {"Sr 4d": 0.51, "Rh 4d": 0.76, "Zn 3d": 0.013, "Sb 5s": 0.04, "Sb 5p": 0.59}}, "ground_state": {"method": "r²SCAN", "program": "our DFT code", "energy_above_hull_meV_per_atom": 2, "magnetic_order": "none"}, "notes_on_the_results": {"notes": ["Within 1.5 eV of the Fermi level the density of states, per eV and atom and averaged over about 0.1 eV, is highest (0.87) at the lower end of that range. Within 1.5 eV of the Fermi level it is lowest (0.30) at the upper end of that range."]}, "run_times": {"this_property": ["Our DFT code, r²SCAN single point with density of states, 2 runs (10 atoms, 256 k-points, 1,350-point k-mesh for the density of states): 41 s each on 16 vCPUs (AMD EPYC).", "Of these, the runs added for the analysis of the shells (methods run: r²SCAN) used 11 vCPU-minutes.", "Of these, the runs added for the analysis of the Fermi level (methods run: r²SCAN) used 11 vCPU-minutes.", "A calculation may also rest on runs that weren't added for it."]}}